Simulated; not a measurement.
{"material": "amorphous Ge₁₄As₈Se₇₈", "nominal_atomic_percent": {"As": 8.0, "Ge": 14.0, "Se": 78.0}, "how_its_cells_were_made": "A learned potential (a NEP) cooled 6 melts of about 100 atoms (starting temperature 1200 K) at 0.7 K/ps, under 0.3 GPa, and another, PET-MAD, annealed them. VASP, in r²SCAN+rVV10 without spin, then relaxed each glass's atoms and volume at 0 K. The melts were cooled under a load, which was chosen to bring six trial glasses near their measured densities. So fast a quench leaves more disorder than a real glass has, and the composition may really crystallise or unmix.", "cell": "Number 1 of 6. One cell's values scatter about the glass's.", "atoms_in_the_cell": {"As": 8, "Ge": 14, "Se": 78}, "structure": {"method": "A learned potential's quench, last relaxed in r²SCAN+rVV10 by our DFT code.", "cubic_cell_side_angstrom": 14.649, "positions_angstrom": {"As": [[4.93, 13.62, 9.34], [5.16, 12.36, 4.43], [7.39, 5.45, 4.02], [11.0, 3.45, 8.94], [12.82, 10.63, 5.39], [0.5, 13.89, 11.13], [14.19, 11.13, 8.68], [3.65, 9.52, 6.42]], "Ge": [[9.28, 11.53, 0.54], [12.4, 3.97, 4.05], [7.75, 5.22, 12.11], [9.45, 3.36, 5.71], [1.83, 5.12, 7.35], [12.36, 12.92, 14.46], [6.55, 8.91, 4.73], [11.2, 9.42, 8.26], [14.13, 4.28, 9.98], [9.23, 6.87, 14.64], [0.76, 4.53, 4.07], [1.53, 5.05, 12.63], [6.29, 8.31, 12.97], [2.74, 7.95, 13.94]], "Se": [[10.88, 5.21, 5.33], [7.45, 4.0, 14.17], [2.34, 3.39, 2.71], [6.08, 1.49, 1.87], [11.74, 13.85, 11.19], [3.67, 1.28, 11.77], [10.96, 8.21, 0.96], [5.68, 12.48, 1.04], [4.9, 8.02, 3.25], [4.76, 3.89, 8.99], [10.94, 11.24, 13.51], [14.35, 5.77, 8.14], [2.18, 2.78, 6.91], [1.72, 12.98, 4.48], [0.91, 9.37, 4.02], [0.8, 8.75, 0.44], [4.19, 11.88, 6.61], [11.42, 2.01, 3.09], [2.05, 7.22, 11.81], [1.16, 11.72, 10.36], [11.98, 0.3, 13.26], [5.73, 6.42, 11.66], [0.0, 12.24, 14.13], [10.49, 11.2, 5.14], [9.15, 2.22, 3.65], [7.38, 4.36, 6.21], [7.84, 9.09, 9.52], [7.88, 3.73, 10.27], [4.48, 11.91, 11.03], [10.3, 11.51, 7.46], [9.64, 9.74, 2.12], [4.93, 1.22, 3.9], [1.81, 6.28, 5.27], [5.02, 5.95, 4.34], [14.54, 13.98, 3.42], [9.35, 4.63, 0.75], [13.06, 5.71, 11.56], [3.7, 5.97, 8.59], [9.67, 7.72, 8.94], [13.97, 4.87, 13.54], [11.79, 13.17, 2.13], [1.46, 0.63, 9.37], [13.24, 13.28, 7.96], [4.41, 9.6, 13.76], [2.25, 14.36, 12.8], [12.47, 8.49, 6.51], [1.56, 3.57, 10.8], [0.76, 14.02, 7.5], [6.21, 14.38, 5.2], [9.52, 13.05, 11.29], [8.47, 7.56, 4.56], [7.25, 11.13, 4.31], [13.35, 9.69, 3.24], [13.68, 5.48, 2.72], [9.5, 13.58, 1.7], [7.1, 12.95, 8.47], [7.81, 9.78, 11.77], [10.2, 1.83, 7.32], [12.49, 10.17, 10.11], [9.61, 6.64, 12.31], [13.05, 2.27, 9.38], [3.29, 6.14, 0.75], [3.35, 4.3, 13.93], [2.14, 11.13, 3.09], [5.79, 8.57, 6.93], [7.12, 7.78, 0.48], [8.46, 14.45, 9.65], [0.86, 0.15, 1.42], [7.21, 11.79, 14.01], [5.78, 0.38, 11.12], [4.65, 9.85, 9.97], [2.76, 9.28, 8.64], [5.01, 14.63, 0.43], [9.89, 2.67, 10.91], [14.52, 10.02, 13.36], [0.6, 2.45, 1.4], [4.55, 3.01, 6.83], [14.14, 2.99, 5.32]]}}, "density": {"method": "The volume that VASP's r²SCAN+rVV10 gave after the learned potential's quench.", "known_error": "It was about 4% under the measured density in 32 chalcogenide glasses and films.", "g_per_cm3": 4.11}, "thermal_conductivity": {"method": "Calculated by the harmonic theory of Allen and Feldman, in r²SCAN+rVV10 without spin, by our plane-wave PAW DFT code. That relaxed the cell's atoms again at its volume, to 0.003 eV/Å, and found its force constants by perturbation theory, at 300 eV and Γ. They were interpolated to 4×4×4 wavevectors, with the long-ranged forces of the Born charges. A mode's diffusivity sums its couplings to the others by the heat flux, and we gave that sum's delta function a Gaussian's standard deviation of 0.38 meV, which is four spacings of the lower half of the modes. The modes have Bose–Einstein statistics, and the structure is frozen at every temperature. Anharmonicity, the long free paths of sound waves, any electrons' heat and a film's interfaces are left out.", "known_error": "It usually reads low, and it failed its check on changes. For about 35 chalcogenide glasses and films at room temperature, it gave a median of about 0.75 of the measured value, and 0.6 to 1.15 for eight in ten. Most bulk selenides read about 0.7, as did Ge₂Sb₂Te₅, the best-measured film, while one laboratory's films and two Te-rich glasses mostly read high. It followed the changes among bulk Ge–Ga–Se glasses, but among like tellurides it did worse than assuming none. Other temperatures are unchecked, and many such glasses soften or crystallise below 600 K.", "cautions": ["Some of these results are doubtful; see the notes after them."], "at_300_k_w_per_m_k": 0.113, "along_x_y_and_z_at_300_k_w_per_m_k": [0.136, 0.0919, 0.112], "by_temperature_w_per_m_k": {"100 K": 0.103, "150 K": 0.109, "200 K": 0.111, "250 K": 0.113, "300 K": 0.113, "400 K": 0.114, "500 K": 0.115, "600 K": 0.115}, "notes_on_the_results": {"cautions": ["In this cell, some interpolated modes away from Γ are imaginary, and are left out."]}}, "dielectric_response": {"method": "Perturbation theory in r²SCAN+rVV10 by our DFT code, on one shifted k-point, with the ions' part from the harmonic modes at Γ. One soft mode can dominate that part in a cell.", "known_error": "These weren't checked against measurements, and defect levels in a quenched cell's gap can inflate them. In 99 chalcogenide cells the electronic constant was a median 6% above that of a method in VASP, and the static one 9%.", "electronic_dielectric_constant": 6.32, "static_dielectric_constant": 7.59, "mean_born_charges_e": {"As": 1.34, "Ge": 2.24, "Se": -0.54}}, "run_times": ["r²SCAN+rVV10 relaxation, perturbation theory with a field and Allen–Feldman sums in our DFT code (100 atoms): 1,248 s on 16 vCPUs (AMD EPYC)."]}